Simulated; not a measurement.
{"formula": "YAlSi", "space_group": "Cmcm", "property": "surface energy and work function", "of": {"face": "(0 1 0)", "termination": "half a plane of Al, with Si at 1.02 Å beneath it as cut"}, "method": {"name": "r²SCAN on a slab", "program": "dft", "known_error": "In our r²SCAN tests, work functions were 0.2 eV too low on average and up to 0.7 (37 faces of 16 crystals), and five elements' mean surface energies within 21% of measurement; compounds' are untested."}, "notes": ["The surface stress is rough: in our test on one face of a metal, it went from 0.8 to 1.9 N/m with the mesh and the thickness.", "The cut leaves half of one plane on each side, and a face that ends in a whole plane can have very different values.", "The cut breaks 26.4 Y–Al (3.17 to 3.46 Å), 17.6 Al–Si (2.65 Å) and 8.8 Y–Si (3.03 Å) bonds per nm², for the two new faces together.", "The slab is bare and stoichiometric. A learned potential (PET-OMat) chose its cut and starting positions, from which r²SCAN relaxed it. A reconstruction may have been missed, and no other thickness was tried."], "structure": {"cell": {"a": 3.986, "b": 10.328, "c": 5.709}, "sites": [["Y", "4c", 0, 0.3052, 0.25], ["Al", "4a", 0, 0, 0], ["Si", "4c", 0, 0.5985, 0.25]], "relaxed_in": "r²SCAN", "starting_structure": "a measured one from the Crystallography Open Database", "slab": {"atoms": 36, "thickness_A": 15.5, "surface_cell": {"a": 5.71, "b": 7.97, "gamma": 90.0}}}, "values": {"surface_energy_J_per_m2": 1.48, "work_function_eV": 4.25, "tensile_surface_stress_averaged_over_directions_N_per_m": 0.3, "outer_atoms_move_out_from_slab_middle_A": {"Al": -0.34}}, "ground_state": {"method": "r²SCAN", "program": "dft", "energy_above_hull_meV_per_atom": 0, "magnetic_order": "none"}, "notes_on_the_results": {"notes": ["Another cut of this face gives 1.52 J/m²."]}, "run_times": {"this_property": ["The learned potential PET-OMat, first guess at the structure, which DFT may not use (6 atoms): 8 s on 4 vCPUs (AMD EPYC).", "The learned potential PET-OMat, screening and relaxations of candidate slabs, 3 runs (at most 112 atoms): from 29 s (1 face) to 94 s (13 faces) on 16 vCPUs (Intel Xeon), summing to 2.6 min.", "r²SCAN relaxation in a fixed cell, 5 runs (cell with vacuum): from 94 s (18 atoms, 70 k-points, 5 steps) to 3.0 min (36 atoms, 35 k-points, 5 steps) on 16 vCPUs, summing to 11 min.", "r²SCAN single point, 10 runs: from 9 s (6 atoms, 2,352 k-points) to 59 s (36 atoms, 84 k-points, cell with vacuum) on 16 vCPUs, summing to 4.5 min.", "Together these used 4.8 vCPU-hours.", "These runs were for 5 cuts of its faces together."]}}